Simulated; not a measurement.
{"formula": "TiVO4", "space_group": "Pmn2_1", "property": "lattice thermal conductivity", "of": {"temperature_K": 300}, "method": {"name": "the phonons' Boltzmann equation with three-phonon, four-phonon and isotope scattering but none by spins, and wave-like tunnelling between branches, on forces from r²SCAN+U", "program": "The DFT code, phono3py 4.13 and FourPhonon 1.3, with our own scripts for the force constants", "known_error": "In our test of r²SCAN near 300 K on 44 crystals that are bonded in three dimensions, it lay typically 13% above single crystals' measured values and 50% above polycrystals', and one in ten was off by a factor of 2. None of those was a metal or a magnet, or held hydrogen."}, "notes": ["The conductivity is a mean over directions, for the perfect lattice as it is at 0 K, whether or not that survives to this temperature.", "The force constants were fitted to the forces in 118 randomly displaced supercells, with Born charges found by perturbation theory with PBEsol+U, on the crystal as relaxed in that, with a U of 2.4 eV on V.", "The forces are those of the ferromagnetic state that was calculated, at 0 K. Heat that the spins carry is left out, and so is their scattering of phonons. That scattering would lower the lattice's part, above all where the spins are disordered. In our test at 300 K, MnF₂, MnO and MnTe, and NiO and Fe₂O₃ with a U, came out at 0.7 to 1.4 times their measured conductivities, but Cr₂O₃ at 3.4 times.", "The strongest bonds set the cubic forces' share, which says little of a loosely held atom.", "The carriers' medians are weighted by the heat that each mode carries, and that of the free path needn't be the product of the other two. These medians follow whichever modes still carry the heat, so more scattering can raise them.", "Branches are counted from the lowest at each wavevector.", "The phonons' mesh has 715 wavevectors, and a listed mode's share of the heat is that of all its equivalent wavevectors together. The modes nearest Γ also stand for the longer waves that the mesh misses, so their shares, and those of the lowest frequencies, depend on the mesh.", "Tunnelling between branches is in the conductivity, and is left out of the shares of the heat and of the medians.", "The crystal is taken as perfectly ordered, and any mixing of its elements on one kind of site, as in a solid solution, would usually lower the conductivity, and greatly if their masses differ widely.", "An element's sites are numbered in the order in which the structure lists them.", "The heat capacity and the diffusivity too are the vibrations' alone.", "Wavevectors q are in the reciprocal axes of the conventional cell.", "The remaining notes are on the crystal's structure and ground state.", "r²SCAN+U can choose the wrong magnetic order, or give one to a crystal that really has none.", "A U can give moments to a compound with one d electron that really has none, as it does the metal SrVO₃, and VO₂, whose ions really pair."], "caution": "The crystal's structure or ground state is in some doubt; see the notes after the results.", "values": {"conductivity_W_per_m_K": 12, "conductivity_by_axis_W_per_m_K": {"a": 14, "b": 14, "c": 7.7}, "isotopically_pure_conductivity_W_per_m_K": 12, "conductivity_in_100_nm_grains_W_per_m_K": 7.9, "conductivity_by_axis_within_one_100_nm_grain_W_per_m_K": {"a": 9.9, "b": 9.5, "c": 4.3}, "frequency_below_which_heat_is_carried_in_100_nm_grains_cm-1": {"50%": 125, "90%": 307}, "percent_of_heat_by_the_lowest_three_branches_in_100_nm_grains": 51, "lattice_thermal_diffusivity_mm2_per_s": 4.5, "isochoric_heat_capacity_MJ_per_m3_K": 2.68, "heat_carriers": {"median_free_path_nm": 33, "median_speed_km_per_s": 3.9, "median_lifetime_ps": 7.4, "percent_of_heat_capacity_that_carries_half_the_heat": 1.3}, "frequency_below_which_heat_is_carried_cm-1": {"50%": 90, "90%": 268}, "percent_of_heat_by_frequency_cm-1": {"0 to 50": 27, "50 to 100": 28, "100 to 150": 22, "150 to 200": 7, "200 to 250": 5, "250 to 300": 5, "300 to 350": 4, "over 350": 4}, "percent_of_heat_by_branch": {"1": 29, "2": 22, "3": 13, "4": 9, "5": 7, "6": 2, "7 to 36": 18}, "modes_that_carry_the_most_heat": [{"branch": 2, "at": "q = (0, 0, 1/5)", "equivalent_wavevectors": 2, "frequency_cm-1": 28, "speed_km_per_s": 4.0, "lifetime_ps": 130, "percent_of_heat": 2.8}, {"branch": 1, "at": "q = (0, 1/13, 0)", "equivalent_wavevectors": 2, "frequency_cm-1": 28, "speed_km_per_s": 3.9, "lifetime_ps": 140, "percent_of_heat": 2.8}, {"branch": 2, "at": "q = (0, 1/13, 0)", "equivalent_wavevectors": 2, "frequency_cm-1": 31, "speed_km_per_s": 4.5, "lifetime_ps": 100, "percent_of_heat": 2.7}, {"branch": 2, "at": "q = (1/11, 0, 0)", "equivalent_wavevectors": 2, "frequency_cm-1": 31, "speed_km_per_s": 3.9, "lifetime_ps": 120, "percent_of_heat": 2.7}, {"branch": 1, "at": "q = (0, 1/13, 1/5)", "equivalent_wavevectors": 4, "frequency_cm-1": 35, "speed_km_per_s": 3.6, "lifetime_ps": 79, "percent_of_heat": 2.4}, {"branch": 1, "at": "q = (1/11, 0, 0)", "equivalent_wavevectors": 2, "frequency_cm-1": 27, "speed_km_per_s": 3.8, "lifetime_ps": 110, "percent_of_heat": 2.4}, {"branch": 1, "at": "q = (1/11, 0, 1/5)", "equivalent_wavevectors": 4, "frequency_cm-1": 42, "speed_km_per_s": 3.9, "lifetime_ps": 61, "percent_of_heat": 2.3}, {"branch": 1, "at": "q = (1/11, 1/13, 0)", "equivalent_wavevectors": 4, "frequency_cm-1": 40, "speed_km_per_s": 4.0, "lifetime_ps": 51, "percent_of_heat": 2.0}], "heat_capacity_weighted_anharmonic_linewidth_percent_of_frequency": 2.4, "cubic_forces_at_classical_thermal_displacements_percent_of_harmonic": 15, "four_phonon_percent_of_heat_carrying_phonons_scattering": 7, "tunnelling_percent_of_conductivity": 4}, "structure": {"cell": {"a": 3.829, "b": 3.695, "c": 9.579}, "sites": [["Ti", "2a", 0, 0.2391, 0], ["V", "2a", 0, 0.7019, 0.263], ["O", "2a", 0, 0.2452, 0.2231], ["O", "2a", 0, 0.2488, 0.8012], ["O", "2a", 0, 0.7435, 0.0525], ["O", "2a", 0, 0.7502, 0.4612]], "relaxed_in": "r²SCAN+U (U = 1.4 eV on Ti and 1 eV on V)", "starting_structure": "a calculated one from the Alexandria database"}, "ground_state": {"method": "r²SCAN+U", "program": "dft", "energy_above_hull_meV_per_atom": 28, "magnetic_order": "ferromagnetic", "kind_of_order_is_decided_in_this_method": false}, "notes_on_the_results": {"notes": ["The conductivity would be 7% higher without four-phonon scattering, and 1% lower in the relaxation-time approximation.", "Our own correction for the longest sound waves, which phono3py's mesh samples poorly, gives 13% of the conductivity.", "The grains' walls are taken to scatter every phonon. The conductivity in grains includes 0.54 W/(m K) of tunnelling, which was calculated again with the walls' scattering added to the modes' widths. The values by axis within one grain include tunnelling.", "Tunnelling isn't calculated again for the mean values without four-phonon scattering and with one isotope of each element, but is held at 0.54 W/(m K).", "By the fitted force constants, the lowest optical mode at Γ is 67 cm⁻¹, moving the atoms mostly along a, with 38% of its kinetic energy on Ti, 38% on O (10% on O1) and 25% on V; and the lowest mode of the waves that double the cell, at q = (0, 0, 1/2), is 47 cm⁻¹, moving the atoms mostly along a, with 38% of its kinetic energy on O (10% on O3), 33% on Ti and 28% on V. A mode can be low because its atoms are heavy, so these shares needn't show which atom is held most loosely.", "A separate calculation of its harmonic spectrum, by frozen waves, found no imaginary mode at its own wavevectors.", "The remaining notes are on the crystal's structure and ground state.", "Another structure of this formula, one from Alexandria in space group C2/m, lies 23 meV per atom below the crystal.", "The magnetic order is undecided, since the lowest states are too close to rank with confidence.", "The gap depends on the order: in r²SCAN+U and on the same k-points, another state, with opposed spins and no net moment, has a gap that is 0.06 eV wider."]}, "run_times": {"this_property": ["Drawing of randomly displaced supercells: 2 s on 4 vCPUs (AMD EPYC).", "r²SCAN+U single point, 122 runs (spin-polarised): from 15 s (36 atoms, 12 k-points) to 3.5 min (60 atoms, 36 k-points) on 16 vCPUs (AMD EPYC), summing to 76 min.", "PBEsol+U single point, 6 runs (12 atoms, spin-polarised): from 10 s (40 k-points, light settings) to 36 s (288 k-points) on 4 vCPUs (AMD EPYC), summing to 1.9 min.", "PBEsol+U search for the lowest filling of the orbitals, 2 runs (12 atoms, 18 k-points, spin-polarised, light settings): 6 to 25 s each on 4 vCPUs (AMD EPYC).", "PBEsol+U relaxation (12 atoms, 128 k-points, spin-polarised, 7 steps): 18 s on 16 vCPUs (AMD EPYC).", "PBEsol+U single point with band energies (12 atoms, 288 k-points, bands at 160 k-points, spin-polarised): 21 s on 16 vCPUs (AMD EPYC).", "PBEsol+U single point with band energies, 2 runs (12 atoms, 288 k-points, spin-polarised): 31 s (bands at 17 k-points) and 35 s (bands at 37 k-points) on 4 vCPUs (AMD EPYC).", "PBEsol+U DFPT permittivity and Born charges with their ground state (12 atoms, 160 k-points, 320-point k-mesh for the field's response in a reduced basis, 480-point k-mesh for the sum of the electric susceptibility, spin-polarised): 3.0 min on 16 vCPUs (AMD EPYC).", "phono3py and FourPhonon, phonon Boltzmann transport with three-phonon scattering and randomly sampled four-phonon processes, after a fit of force constants to given forces (12 atoms, 715 three-phonon q-points): 3.5 min on 16 vCPUs (Intel Xeon).", "Together these used 22 vCPU-hours."]}}